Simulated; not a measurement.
{"formula": "Y2Co3Ru", "space_group": "R-3m", "property": "optical response and colour of a metal", "method": {"name": "r²SCAN", "program": "dft", "known_error": "In our tests on 21 metals, its reflectance near 633 nm missed the measured one by 4 percentage points in the median, but by 19 to 28 in copper, TiN and AuAl₂, and in an earlier test by 38 in VN."}, "notes": ["The spectrum is that of independent particles, without local fields or spin–orbit coupling. The free electrons' damping isn't calculated, but taken as 0.1 eV. The transitions between bands are smeared by 0.1 eV, and their lifetimes, which would smooth peaks and dips, are left out.", "A reflectance is a flat surface's at normal incidence, and the colour is that of its mirror reflection in daylight. They and ε are means over polarisations. The film is free-standing and has that mean ε, and the sunlight is AM1.5G. The sphere is far smaller than the wavelength, and a value for a range is a mean over photon energy. The dip is the lowest clear local minimum from 390 to 750 nm, and its place is only rough.", "These are the figures of the magnetic order that is given, and can change much with that order. The plasma energy and colour can be far off if the moments are false.", "The lowest plasmon is taken as the first energy at which ε₁ rises through zero with an ε₂ under 2, or under 5 if that zero is sharp. The strongest peak of energy loss can lie far higher. Over 8 eV ε₁ often grazes zero, so the plasmon can be many eV wide, and another zero could have counted. Its energy hasn't been tested against measurement.", "The remaining notes are on the crystal's structure and ground state.", "r²SCAN puts the magnetic metals Cr, Fe and Co too low in energy beside many of their compounds, so one that has been made can seem unstable, most of all where that element is among its competing phases.", "r²SCAN can give a metal moments that are too large, or that the real one lacks, and can choose the wrong order."], "caution": "The crystal's structure or ground state is in some doubt; see the notes after the results.", "values": {"unscreened_plasma_energy_of_free_electrons_eV": 3.47, "least_unscreened_plasma_energy_over_polarisations_eV": 3.22, "polarisation_of_plasmon_and_onset": "along c", "lowest_plasmon_eV": 9.25, "interband_onset_eV": null, "reflectance_percent": {"450 nm": 57, "550 nm": 58, "633 nm": 56, "650 nm": 58}, "permittivity_at_633_nm": {"ε1": 0.14, "ε2": 24}, "dip_in_reflectance": {"wavelength_nm": 620, "reflectance_percent": 56}, "interband_ε2": {"0.5 eV": 48, "0.75 eV": 47, "1 eV": 42, "1.25 eV": 34, "1.5 eV": 35, "2 eV": 24, "3 eV": 16, "5 eV": 7.3}, "colour_CIELAB": {"L*": 81, "a*": -2, "b*": 0, "C*": 2}, "sunlight_absorbed_by_an_opaque_piece_percent": 40, "daylight_through_a_10_nm_film_percent": 17, "width_of_hyperbolic_range_eV": 0.0, "absorption_of_a_small_sphere_in_water_um2_per_um3": {"400 to 700 nm": 13, "700 to 1350 nm": 4.0}, "mean_interband_ε2_from_800_to_2500_nm": 41}, "structure": {"cell": {"a": 5.202, "c": 12.482}, "sites": [["Y", "6c", 0, 0, 0.3732], ["Co", "9d", 0.5, 0, 0.5], ["Ru", "3a", 0, 0, 0]], "relaxed_in": "r²SCAN", "starting_structure": "a calculated one from the Alexandria database"}, "ground_state": {"method": "r²SCAN", "program": "dft", "energy_above_hull_meV_per_atom": 22, "magnetic_order": "ferromagnetic"}, "notes_on_the_results": {"notes": ["The free electrons' plasma energy is 3.47 eV (3.2 across c and 3.9 along c). The plasmon is given for light polarised along c, where the crystal conducts best. That polarisation's ε₁ first rises through zero at 0.75 eV, but with an ε₂ of 42 that is too damped to count as a plasmon. The lowest zero that is sharp, or has little loss, is the plasmon at 9.25 eV.", "For light polarised along c, the ε₂ of the transitions between bands is already over 1 at 0.3 eV, the lowest energy that is looked at, so no onset is given. A clear window, in which it stays under 1 just above the plasmon, is looked for only where the plasmon lies under 5 eV.", "At 633 nm, by axis, ε is −1.1 + 22i across c and 2.7 + 27i along c.", "The absorption of a small sphere of it in water has no strong, clear peak between 0.5 and 5 eV, but rises to 73 μm² per μm³ by 5 eV. The sphere's plasmon needs ε₁ near −3.5 and a small ε₂.", "From 0.49 eV to 0.75 eV, ε₁ is negative for one polarisation and positive for another, and that is the widest of several such stretches. But to count as hyperbolic it has to be larger in size than ε₂ in both, and no such range is 0.05 eV wide. Within that stretch it comes nearest at 0.63 eV, where ε is 12 + 54i across c and −11 + 46i along c.", "The remaining notes are on the crystal's structure and ground state.", "The search of magnetic orders also led to another form, with space group C2/m and 16.33 Å³ per atom, which is 4 meV per atom lower.", "The ground state leaves out spin–orbit coupling, which is strong on Ru, and can change or remove the moments, and with them the order and any gap."]}, "run_times": {"this_property": ["r²SCAN single point with independent-particle optics (6 atoms, 1,024 k-points, 60 empty bands, k·p interpolation between the k-points, spin-polarised): 64 min on 4 vCPUs (AMD EPYC)."]}}